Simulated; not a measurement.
{"formula": "ScIn2", "space_group": "I4_1/amd", "property": "electric field gradients and quadrupole couplings", "method": {"name": "r²SCAN", "program": "dft", "known_error": "In our tests on 74 crystals, 83 quadrupole couplings of various elements lay typically 10% from the measured ones, and within 25% four times in five, though small ones can be far off."}, "notes": ["The gradients are for atoms at rest. Vzz is the tensor's principal value of largest size. A coupling is the size of eQVzz/h, for the isotope's tabulated quadrupole moment Q (Stone, IAEA, INDC(NDS)-0833, 2021). A site's number counts its element's sites in the structure's order.", "Spin–orbit coupling is left out, which can move the gradients at and beside In. In our tests it moved some heavy elements' by next to nothing, and Bi's in Bi₂Se₃ by over half."], "caution": "Some of these results are doubtful; see the notes after them.", "values": {"sites": {"Sc": {"Vzz_1e21_V_per_m2": -0.68, "asymmetry": 0.53, "isotope": "45Sc", "quadrupole_coupling_size_MHz": 3.63, "highest_NQR_line_MHz": 0.754}, "In1": {"Vzz_1e21_V_per_m2": 11.7, "asymmetry": 0.29, "Vzz_axis": "at right angles to c", "isotope": "115In", "quadrupole_coupling_size_MHz": 219, "highest_NQR_line_MHz": 36.2}, "In2": {"Vzz_1e21_V_per_m2": 11.9, "asymmetry": 0.89, "Vzz_axis": "along c", "isotope": "115In", "quadrupole_coupling_size_MHz": 222, "highest_NQR_line_MHz": 34.5}}}, "structure": {"origin_choice": 2, "cell": {"a": 4.423, "c": 27.747}, "sites": [["Sc", "8e", 0, 0.25, 0.2971], ["In", "8e", 0, 0.25, 0.1234], ["In", "8e", 0, 0.25, 0.7867]], "relaxed_in": "r²SCAN", "starting_structure": "a calculated one from the Alexandria database"}, "ground_state": {"method": "r²SCAN", "program": "dft", "energy_above_hull_meV_per_atom": 7, "magnetic_order": "none"}, "notes_on_the_results": {"notes": ["By Löwdin's projections, In1's p orbital along the axis of Vzz holds 0.58 electrons, and the two across it 0.78 each on average; In2's p orbital along the axis of Vzz holds 0.64 electrons, and the two across it 0.84 each on average. These counts move charge from anions to cations, so they compare only between sites with like neighbours, and to about 0.03 electron. In our tests such counts followed large changes of a gradient, but not always those of about 10%.", "At Sc, a coarser mesh of k-points may change the gradient by up to a quarter, or by 0.04 × 10²¹ V/m² where it is small.", "Where the asymmetry is near 1, Vzz's sign and axis say little.", "The remaining notes are on the crystal's structure and ground state.", "The crystal lies 7 meV per atom above another structure of this formula, one from the Materials Project in space group Cmmm."]}, "run_times": {"this_property": ["r²SCAN single point with electric field gradients (12 atoms, 675 k-points): 9 s on 16 vCPUs (AMD EPYC).", "r²SCAN single point with electric field gradients (12 atoms, 324 k-points): 24 s on 4 vCPUs (AMD EPYC).", "r²SCAN single point (12 atoms, 324 k-points): 33 s on 4 vCPUs (AMD EPYC).", "Together these used 6.2 vCPU-minutes."]}}